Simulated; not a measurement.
{"formula": "FePd5Se", "space_group": "P4/mmm", "property": "Bader charges", "method": {"name": "r²SCAN, with Bader's analysis of the density", "program": "our DFT code", "known_error": "In our tests on over 100 crystals, our DFT code's and VASP's mean charges of an element differed by 0.01 e in the median, and by about 0.3 e at most, in perchlorates, where our DFT code's match a calculation with all the electrons."}, "notes": ["Sites are numbered by element in the order of the structure's list, and are given only where an element's atoms differ by 0.05 e or more.", "A Bader charge is not an oxidation state: in a salt it's usually smaller, and in an alloy it also counts how the atoms share the space.", "Our own script averages the atoms' charges, and gives any maximum of the density on a bond between two like atoms of a non-metal or metalloid to those atoms.", "Electrons between the atoms, as in an electride, count as an atom's unless the density has a maximum there.", "The remaining notes are on the crystal's structure and ground state.", "r²SCAN can give a metal moments that are too large, or that the real one lacks, and can choose the wrong order."], "structure": {"cell": {"a": 3.95, "c": 7.051}, "sites": [["Fe", "1a", 0, 0, 0], ["Pd", "1c", 0.5, 0.5, 0], ["Pd", "4i", 0, 0.5, 0.2669], ["Se", "1d", 0.5, 0.5, 0.5]], "relaxed_in": "r²SCAN", "starting_structure": "a calculated one from the Alexandria database"}, "values": {"mean_charges_e": {"Fe": 0.87, "Pd": -0.14, "Se": -0.19}, "charges_of_unlike_sites_e": {"Pd1": -0.25, "Pd2": -0.11}, "mean_basin_volumes_Å3": {"Fe": 10.9, "Pd": 16.4, "Se": 17.0}}, "ground_state": {"method": "r²SCAN", "program": "our DFT code", "energy_above_hull_meV_per_atom": 29, "magnetic_order": "antiferromagnetic"}, "run_times": {"this_property": ["Our DFT code, r²SCAN single point with Bader charges (14 atoms, 392 k-points, spin-polarised): 34 s on 16 vCPUs (AMD EPYC)."]}}